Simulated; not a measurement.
{"formula": "SrAgZnF6", "space_group": "C2/c", "property": "band gap", "method": {"name": "HSE06, without phonons or spin–orbit coupling", "program": "dft", "known_error": "We have no test on such magnets, and in our tests on 44 magnetic insulators of 3d metals HSE06 missed the measured gap by 0.7 eV on average."}, "notes": ["HSE06's band edges were sought on its k-mesh, at points where the ground state's bands lie at or near their edges, and where its own levels pointed to a narrower gap. So a place that symmetry doesn't fix is usually taken from those bands, and is only rough.", "Coordinates of k are in the reciprocal axes of the conventional cell.", "The remaining notes are on the crystal's structure and ground state.", "r²SCAN can choose the wrong magnetic order, or give one to a crystal that really has none."], "caution": "The crystal's structure or ground state is in some doubt; see the notes after the results.", "values": {"band_gap_eV": 2.92, "gap_type": "indirect", "valence_top_at": "Γ", "conduction_bottom_at": "zone-boundary point k = (0, 1, 0.5)", "least_direct_gap_eV": 2.96, "least_direct_gap_at": "near k = (0.02, 0.65, 0.35)", "sizes_of_the_largest_moments_within_atomic_spheres_μB": {"Ag": 0.64}}, "structure": {"cell": {"a": 5.735, "b": 9.347, "c": 10.311, "beta": 92.04}, "sites": [["Ag", "4e", 0, 0.3284, 0.25], ["Sr", "4a", 0, 0, 0], ["Zn", "4e", 0, 0.6687, 0.25], ["F", "8f", 0.14, 0.1915, 0.8702], ["F", "8f", 0.1446, 0.4977, 0.8572], ["F", "8f", 0.1912, 0.1675, 0.353]], "relaxed_in": "r²SCAN", "starting_structure": "a calculated one from the Alexandria database"}, "ground_state": {"method": "r²SCAN", "program": "dft", "energy_above_hull_meV_per_atom": 69, "band_gap_eV": 1.1, "magnetic_order": "antiferromagnetic", "kind_of_order_is_decided_in_this_method": false}, "notes_on_the_results": {"notes": ["The remaining notes are on the crystal's structure and ground state.", "The crystal's relaxation began in space group P-31c with 18 atoms in the primitive cell, and didn't keep that symmetry.", "The magnetic order is undecided, since the lowest states are too close to rank with confidence.", "The gap depends on the order: in r²SCAN and on the same k-points, another state, with a net moment of 1.0 μB per formula unit, has a gap that is 0.06 eV narrower."]}, "run_times": {"this_property": ["HSE06 single point with band energies (18 atoms, 32 k-points, bands at 6 k-points, spin-polarised): 77 s on 16 vCPUs (AMD EPYC)."]}}